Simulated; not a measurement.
{"formula": "Ta2CS2", "space_group": "P-3m1", "property": "band gap", "method": {"name": "HSE06, without phonons or spin–orbit coupling, but for the values that name the coupling", "program": "dft", "known_error": "In our tests HSE06 closed several narrow gaps, of up to 0.3 eV, and an optical one of 0.75 eV. A zero can also be false where the real crystal has a lower symmetry."}, "notes": ["The calculation keeps the crystal's symmetry, so it could miss a gap that needs orbitals or charges to order, or atoms to pair."], "structure": {"cell": {"a": 3.275, "c": 8.623}, "sites": [["Ta", "2d", "1/3", "2/3", 0.1369], ["C", "1a", 0, 0, 0], ["S", "2d", "1/3", "2/3", 0.6769]], "relaxed_in": "r²SCAN+rVV10", "starting_structure": "a calculated one from the Materials Project"}, "values": {"band_gap_eV": 0.0, "band_gap_with_spin_orbit_eV": 0.0}, "ground_state": {"method": "r²SCAN+rVV10", "program": "dft", "energy_above_hull_meV_per_atom": 14, "band_gap_eV": 0.0, "band_gap_with_spin_orbit_eV": 0.0, "magnetic_order": "none"}, "notes_on_the_results": {"notes": ["When HSE06 is made self-consistent with spin–orbit coupling, there is still no gap.", "The remaining notes are on the crystal's structure and ground state.", "The crystal lies 14 meV per atom above another structure of this formula, one from our own calculations in space group P3m1."]}, "run_times": {"this_property": ["HSE06 single point with band energies (5 atoms, 243 k-points, bands at 8 k-points): 31 s on 16 vCPUs (AMD EPYC).", "HSE06 single point (5 atoms, 243 k-points): 9 s on 16 vCPUs (AMD EPYC).", "r²SCAN+SOC single point with band energies (5 atoms, 400 k-points, with a search for the band edges): 15 s on 16 vCPUs (AMD EPYC).", "HSE06+SOC single point with band energies (5 atoms, 243 k-points, bands at 2 k-points): 61 s on 16 vCPUs (AMD EPYC).", "r²SCAN single point, 2 runs (5 atoms): 5 s (144 k-points) and 13 s (1,125 k-points) on 4 vCPUs (Intel Xeon).", "r²SCAN single point with band energies (5 atoms, 576 k-points, bands at 323 k-points): 13 s on 4 vCPUs (Intel Xeon).", "Together these used 33 vCPU-minutes."]}}